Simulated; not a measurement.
{"formula": "Sr2AuZnSn2", "space_group": "P-6m2", "property": "optical response and colour of a metal", "method": {"name": "r²SCAN", "program": "dft", "known_error": "In our tests on 21 metals, its reflectance near 633 nm missed the measured one by 4 percentage points in the median, but by 19 to 28 in copper, TiN and AuAl₂, and in an earlier test by 38 in VN."}, "notes": ["The spectrum is that of independent particles, without local fields or spin–orbit coupling. The free electrons' damping isn't calculated, but taken as 0.1 eV. The transitions between bands are smeared by 0.1 eV, and their lifetimes, which would smooth peaks and dips, are left out.", "A reflectance is a flat surface's at normal incidence, and the colour is that of its mirror reflection in daylight. They and ε are means over polarisations. The film is free-standing and has that mean ε, and the sunlight is AM1.5G. The sphere is far smaller than the wavelength, and a value for a range is a mean over photon energy. The dip is the lowest clear local minimum from 390 to 750 nm, and its place is only rough.", "The lowest plasmon is taken as the first energy at which ε₁ rises through zero with an ε₂ under 2, or under 5 if that zero is sharp. The strongest peak of energy loss can lie far higher. Over 8 eV ε₁ often grazes zero, so the plasmon can be many eV wide, and another zero could have counted. Its energy hasn't been tested against measurement."], "values": {"unscreened_plasma_energy_of_free_electrons_eV": 3.45, "least_unscreened_plasma_energy_over_polarisations_eV": 1.07, "polarisation_of_plasmon_and_onset": "across c", "lowest_plasmon_eV": 11.01, "interband_onset_eV": null, "reflectance_percent": {"450 nm": 44, "550 nm": 56, "633 nm": 44, "650 nm": 47}, "permittivity_at_633_nm": {"ε1": 2.2, "ε2": 13}, "dip_in_reflectance": {"wavelength_nm": 400, "reflectance_percent": 29}, "interband_ε2": {"0.5 eV": 12, "0.75 eV": 7.9, "1 eV": 22, "1.25 eV": 24, "1.5 eV": 21, "2 eV": 14, "3 eV": 5.6, "5 eV": 5.6}, "colour_CIELAB": {"L*": 77, "a*": -10, "b*": 10, "C*": 14}, "sunlight_absorbed_by_an_opaque_piece_percent": 50, "daylight_through_a_10_nm_film_percent": 29, "width_of_hyperbolic_range_eV": 0.35, "absorption_of_a_small_sphere_in_water_um2_per_um3": {"400 to 700 nm": 23, "700 to 1350 nm": 5.9}, "mean_interband_ε2_from_800_to_2500_nm": 17}, "structure": {"cell": {"a": 4.622, "c": 9.345}, "sites": [["Sr", "2g", 0, 0, 0.2456], ["Au", "1c", "1/3", "2/3", 0], ["Zn", "1f", "2/3", "1/3", 0.5], ["Sn", "1d", "1/3", "2/3", 0.5], ["Sn", "1e", "2/3", "1/3", 0]], "relaxed_in": "r²SCAN", "starting_structure": "a calculated one from the Open Quantum Materials Database"}, "ground_state": {"method": "r²SCAN", "program": "dft", "energy_above_hull_meV_per_atom": 29, "magnetic_order": "none"}, "notes_on_the_results": {"notes": ["The free electrons' plasma energy is 3.45 eV (4.2 across c and 1.1 along c). The plasmon is given for light polarised across c, where the crystal conducts best. That polarisation's ε₁ first rises through zero at 0.83 eV, but with an ε₂ of 14 that is too damped to count as a plasmon. The lowest zero that is sharp, or has little loss, is the plasmon at 11.01 eV.", "Up to 8 eV, the mean ε₂ of the transitions between bands has local peaks of 26 at 1.2 eV, 20 at 2.2 eV and 9.3 at 3.5 eV. For light polarised across c, the ε₂ of the transitions between bands is already over 1 at 0.3 eV, the lowest energy that is looked at, so no onset is given. A clear window, in which it stays under 1 just above the plasmon, is looked for only where the plasmon lies under 5 eV.", "At 633 nm, depending on the polarisation, it reflects 46% across c and 42% along c, a contrast of 4 points.", "Between 0.5 and 5 eV, a small sphere of it in water absorbs with its most prominent peak at 2.84 eV, where its cross-section for each volume is 41 μm² per μm³ and ε is −2.6 + 5.7i for the polarisation that absorbs most. By 5 eV that cross-section has risen further, to 84. The sphere's plasmon needs ε₁ near −3.5 and a small ε₂.", "From 0.3 eV, the lowest energy that is looked at, to 0.65 eV the crystal is hyperbolic: ε₁ is negative for one polarisation and positive for another, and in both larger in size than ε₂. The loss matters least at 0.35 eV, where ε is −102 + 51i across c and 13 + 6.6i along c. Its upper end is set by the negative ε₁, and just beyond it ε is −17 + 17i across c."]}, "run_times": {"this_property": ["r²SCAN single point with independent-particle optics (6 atoms, 500 k-points, 98 bands, k·p interpolation between the k-points): 57 s on 4 vCPUs (AMD EPYC)."]}}